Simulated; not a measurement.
{"film": "amorphous In–Ga–Zn oxide (In:Ga:Zn = 1:3:2)", "defect": "an oxygen vacancy", "method": "Plane-wave PAW DFT in VASP 6.6.1, with the potentials In_d, Ga_d_GW, Zn, O and H, at 450 eV, in a periodic amorphous cell of about 72 metal atoms, made self-consistent at the one k-point (¼, ¼, ¼). Each run begins with a rough one in PBEsol, which in a charged cell gives a BRMIX warning, as it starts from neutral atoms. Every run is a single point at a structure that r²SCAN relaxed in our DFT code, in a cell that a learned potential had quenched. A defect's structure is a minimum from a search about one site. It needn't be the lowest there, nor its charge the stable one. The cell has one defect for about 100 O, and a uniform background cancels any charge. Its O are matched to the perfect film's by the least movement, which also names any vacant site, and a distance from the defect is from the nearest of that site and its H. r²SCAN and LAK are meta-GGAs, and HSE06 is a screened hybrid. A quadrupole coupling, as NMR sees it, is C_Q = eQV_zz/h, where V_zz is the largest principal value in size of the electric field gradient at the nucleus, with the atoms at rest and no spin. η is that tensor's asymmetry, from 0 to 1, and near 1 the sign of C_Q means little. Q is 2.85783 for ²H, −25.58 for ¹⁷O, 772 for ¹¹⁵In, 107 for ⁷¹Ga and 122 for ⁶⁷Zn, in mb (Pyykkö, Mol. Phys. 116, 1328, 2018), the last good to 8%. The cores are frozen, so their polarisation is left out. The atoms described are any H, any hydroxyl's O, the nearest metal to any H on metal and, where electrons are trapped, the nearby metal or pair of metals whose spheres gain most s electrons in r²SCAN. Beside an H, those must also match the metals that hold the electrons in our DFT code. If that leaves no O or no metal, the most changed one is added, which is that within 4 Å whose 1s level the defect moves most, up or down. In, Ga and Zn count as bonded to O within 2.65, 2.35 and 2.5 Å, and to H within 2.45, 2.2 and 2.25, and H to O within 1.3.", "film's_making": "The film is modelled by 8 cubic, periodic and stoichiometric cells of 168 atoms, with no surface and no hydrogen of their own. A learned potential cooled each from a melt, at 10 K/ps from 1,900 to 700 K, at no pressure. r²SCAN relaxed the cells to zero pressure, though a cube keeps a shear stress of about 1 GPa, and aged them: it put a vacancy (neutral, and +2) or a proton at each O, or a hydride beside each metal atom, relaxed, undid that and relaxed again, and kept any form that was over 0.04 eV lower with no O–O or metal–metal bond. A wider search can still find lower ones. A sputtered or ALD film isn't made so, and its structure may differ.", "known_errors": "Against PySCF's r²SCAN with all electrons in 11 small molecules, the gradients at In, Ga and Zn were on average 10 to 12% too small with the usual potentials, and 2 to 4% with semicore ones, which free the next s and p shells. With either they were about 4% too small at O, and 3% too large at H. In four cells of amorphous InGaZnO₄, semicore potentials raised In's by 10%, Ga's by 9% and Zn's by 4%. No value here is corrected for that. In five defects' cells with the usual potentials, a cutoff of 600 eV or four k-points moved an element's in r²SCAN by under 1% on average. No larger cell was tried, and no second code has repeated a film.", "lab_check": "Against seven measured couplings of Zn, Ga and O in crystalline oxides and hydroxides, r²SCAN's median miss was 20%, which misses our bar of 15%, LAK's 20% and HSE06's 18%. r²SCAN's were 20 to 26% too small at three Ga, 43% at the one Zn, and up to 17% too large at three O. With semicore potentials, which we tried afterwards, its median miss was 18%. We found none at In or H, or in a film.", "series": "Quadrupole couplings: oxygen vacancies in amorphous In–Ga–Zn oxide (In:Ga:Zn = 1:3:2)", "cell": {"name": "cell 1, site 116", "atoms_with_no_defect": "In12 Ga36 Zn24 O96", "side_Å": 12.82, "film's_density_g/cm³": 5.48}, "charge": "+2", "metals_about_the_vacant_site_in_the_perfect_film": "InGa3", "atoms_within_4_Å_of_the_defect_or_described_below,_by_their_numbers_in_this_cell,_xyz_in_Å": "the vacant site: 0.00 0.00 0.00; Ga 34: 1.88 0.48 -0.97; O 132: 0.80 1.97 -0.71; O 136: -1.75 -0.42 -1.37; In 5: -1.46 1.68 -0.66; O 154: 2.37 -0.50 0.50; Ga 21: -0.50 -1.71 -1.73; O 163: 0.88 -0.49 -2.30; Ga 15: -1.22 0.05 2.34; O 157: -1.96 1.36 1.36; O 145: 0.55 0.34 2.78; O 137: -1.59 -1.61 1.82; Ga 46: 1.93 -0.77 2.21; O 98: 0.36 -2.98 -0.73; Zn 49: -0.52 -3.08 1.11; O 164: 1.11 -2.47 2.36; O 96: -1.31 2.16 -2.92; O 126: -1.26 3.74 0.25; In 4: -0.15 0.44 -3.94", "nuclei": [{"nucleus": "¹⁷O of atom 163", "is": "the most changed O within 4 Å", "neighbours_(and_how_many_O_each_metal_has)": "Ga at 1.92 Å (4 O), Ga at 1.93 Å (4 O), In at 2.14 Å (5 O)", "from_the_defect_Å": 2.51, "in_the_perfect_film": "Ga at 1.91 Å (4 O), Ga at 1.95 Å (5 O), Zn at 2.20 Å (5 O), In at 2.33 Å (6 O)", "moved_from_there_Å": 0.49, "in_the_perfect_film_in_r²SCAN": {"C_Q_MHz": 1.93, "η": 0.94}, "C_Q_MHz": {"r²SCAN": 5.46, "LAK": 5.18, "HSE06": 5.66}, "η": {"r²SCAN": 0.56, "LAK": 0.56, "HSE06": 0.56}}, {"nucleus": "⁷¹Ga of atom 21", "is": "the most changed metal within 4 Å", "neighbours": "O at 1.83, 1.83, 1.92 and 2.02 Å; nearest metal Zn at 2.89 Å", "from_the_defect_Å": 2.49, "in_the_perfect_film": "O at 1.81, 1.82, 1.87 and 1.91 Å; nearest metal Ga at 2.85 Å", "moved_from_there_Å": 0.73, "in_the_perfect_film_in_r²SCAN": {"C_Q_MHz": -21.7, "η": 0.5}, "C_Q_MHz": {"r²SCAN": 31.2, "LAK": 31.1, "HSE06": 32.3}, "η": {"r²SCAN": 0.94, "LAK": 0.95, "HSE06": 0.95}}], "other_atoms_within_4_Å": {"columns": "the atom (and its neighbours), its distance from the defect in Å, C_Q in MHz in the perfect film in r²SCAN, the same here in r²SCAN, LAK and HSE06, and η here in r²SCAN", "rows": ["Ga 34 (4 O, was 5 O) 2.17 -14.5 -13.6 -13.6 -14.1 0.56", "O 132 (InGa2) 2.24 4.85 5.91 5.53 6.15 0.51", "O 136 (InGaZn) 2.26 4.86 4.74 4.46 4.94 0.44", "In 5 (6 O) 2.32 122 -79 -78 -82 0.58", "O 154 (Ga2Zn) 2.47 -5.31 -5.73 -5.37 -5.99 0.86", "Ga 15 (4 O) 2.64 -17.8 29.9 30.1 31.1 0.63", "O 157 (InGa2) 2.75 3.96 5.03 4.72 5.24 0.05", "O 145 (Ga3) 2.85 5.87 6.12 5.69 6.33 0.29", "O 137 (GaZn2) 2.91 3.49 4.29 3.93 4.46 0.94", "Ga 46 (4 O) 3.04 16.8 12.5 12.4 12.9 0.66", "O 98 (Ga2Zn) 3.09 5.24 5.62 5.30 5.80 0.63", "Zn 49 (5 O) 3.31 -20.1 -18.3 -18.7 -19.0 0.30", "O 164 (Ga2Zn2) 3.59 3.67 3.72 3.59 3.84 0.15", "O 96 (In3Ga) 3.87 2.43 -3.29 -3.20 -3.38 0.42", "O 126 (InZn3) 3.96 1.46 1.59 1.56 1.61 0.22", "In 4 (5 O, was 6 O) 3.96 199 153 151 160 0.82"]}, "run_times": ["r²SCAN ground state, with core levels and field gradients, in VASP, 2 runs (167 to 168 atoms): 764 to 867 s each on 16 vCPUs (AMD EPYC).", "LAK ground state, with core levels and field gradients, in VASP (167 atoms): 770 s on 16 vCPUs (AMD EPYC).", "HSE06 ground state, with core levels and field gradients, in VASP (167 atoms): 3,100 s on 16 vCPUs (Intel Xeon)."]}